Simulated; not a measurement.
{"formula": "Ce2AlVO6", "space_group": "P2_1/c", "property": "Bader charges", "method": {"name": "r²SCAN+U (U = 1 eV on Ce and 1 eV on V), with Bader's analysis of the density", "program": "our DFT code", "known_error": "In our tests on over 100 crystals, our DFT code's and VASP's mean charges of an element differed by 0.01 e in the median, and by about 0.3 e at most, in perchlorates, where our DFT code's match a calculation with all the electrons."}, "notes": ["A Bader charge is not an oxidation state: in a salt it's usually smaller, and in an alloy it also counts how the atoms share the space.", "Our own script averages the atoms' charges, and gives any maximum of the density on a bond between two like atoms of a non-metal or metalloid to those atoms.", "The remaining notes are on the crystal's structure and ground state.", "In our tests on oxides, the gap in r²SCAN with a U missed measured ones by 0.5 eV on average, and was about as often too wide as too narrow.", "r²SCAN+U can choose the wrong magnetic order, or give one to a crystal that really has none."], "caution": "The crystal's structure or ground state is in some doubt; see the notes after the results.", "values": {"mean_charges_e": {"Ce": 2.13, "Al": 2.59, "V": 1.93, "O": -1.46}, "mean_basin_volumes_Å3": {"Ce": 16.5, "Al": 3.1, "V": 7.5, "O": 11.8}}, "structure": {"cell": {"a": 5.449, "b": 5.483, "c": 9.367, "beta": 125.27}, "sites": [["Ce", "4e", 0.2451, 0.0235, 0.7508], ["Al", "2a", 0, 0, 0], ["V", "2d", 0.5, 0, 0.5], ["O", "4e", 0.1835, 0.2249, 0.4663], ["O", "4e", 0.2301, 0.7111, 0.4628], ["O", "4e", 0.3106, 0.0089, 0.2448]], "relaxed_in": "r²SCAN+U (U = 1 eV on Ce and 1 eV on V)", "starting_structure": "a calculated one from the Alexandria database"}, "ground_state": {"method": "r²SCAN+U", "program": "our DFT code", "energy_above_hull_meV_per_atom": 11, "magnetic_order": "ferromagnetic", "kind_of_order_is_decided_in_this_method": false}, "notes_on_the_results": {"notes": ["The remaining notes are on the crystal's structure and ground state.", "The magnetic order is undecided, since the lowest states are too close to rank with confidence.", "The gap depends on the order: in r²SCAN+U and on the same k-points, another state, with opposed spins and no net moment, has a gap that is 0.17 eV wider."]}, "run_times": {"this_property": ["Our DFT code, r²SCAN+U single point with Bader charges (20 atoms, 192 k-points, spin-polarised): 2.5 min on 16 vCPUs (Intel Xeon)."]}}